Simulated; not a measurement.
{"formula": "Ba2LaWO6", "space_group": "P2_1/c", "property": "a calculation that gave no result", "of": {"calculation": "magnetocrystalline anisotropy", "settings": {"functional": "r2SCAN", "self-consistent": false}}, "method": {"name": "magnetocrystalline anisotropy, for the crystal as relaxed in r²SCAN+U (U = 3 eV on W)", "program": "dft"}, "notes": ["The remaining notes are on the crystal's structure and ground state.", "The gap in r²SCAN+U may be too narrow, but a U on Mo or W can also open a gap in a crystal that is really a metal.", "The magnetic orders were compared without spin–orbit coupling, which is strong on W, and can change which is lowest.", "r²SCAN+U can choose the wrong magnetic order, or give one to a crystal that really has none.", "A U can give moments to a compound with one d electron that really has none, as it does the metal SrVO₃, and VO₂, whose ions really pair."], "caution": "The crystal's structure or ground state is in some doubt; see the notes after the results.", "structure": {"cell": {"a": 6.111, "b": 6.064, "c": 10.619, "beta": 125.26}, "sites": [["Ba", "4e", 0.2509, 0.0166, 0.7491], ["La", "2a", 0, 0, 0], ["W", "2d", 0.5, 0, 0.5], ["O", "4e", 0.2131, 0.0078, 0.2703], ["O", "4e", 0.274, 0.7042, 0.0306], ["O", "4e", 0.3369, 0.2481, 0.5302]], "relaxed_in": "r²SCAN+U (U = 3 eV on W)", "starting_structure": "a calculated one from the Alexandria database"}, "ground_state": {"method": "r²SCAN+U", "program": "dft", "energy_above_hull_meV_per_atom": 32, "magnetic_order": "ferromagnetic", "kind_of_order_is_decided_in_this_method": false}, "notes_on_the_results": {"notes": ["The anisotropy is not settled, since r²SCAN loses the gap that the crystal has in its ground state; and since the spins' response to spin–orbit coupling could not be solved in second variation. The finest k-mesh has 108 points, with a smearing of 0.1 eV.", "The remaining notes are on the crystal's structure and ground state.", "The lowest calculated mixture of competing phases rests on the fitted energy of W, with which that metal's compounds are usually off by 0.1 eV for each of its atoms, and seldom by over 0.3. Alloys and other metal-rich compounds of W are left out in r²SCAN+U, and one of them might lower the mixture.", "The magnetic order is undecided, since the lowest states are too close to rank with confidence.", "The gap depends on the order: in r²SCAN+U and on the same k-points, another state, with opposed spins and no net moment, has a gap that is 0.21 eV wider."]}, "run_times": {"this_calculation": ["r²SCAN single point with force-theorem magnetic anisotropy, stopped by an error (20 atoms, 32 k-points, spin-polarised): 55 s on 16 vCPUs (AMD EPYC).", "r²SCAN single point (20 atoms, 32 k-points, spin-polarised): 66 s on 4 vCPUs (AMD EPYC).", "r²SCAN single point (20 atoms, 108 k-points, spin-polarised): 68 s on 16 vCPUs (AMD EPYC).", "pymatgen, Ewald sums of magnetic dipoles: 1 s on 4 vCPUs (AMD EPYC).", "Together these used 37 vCPU-minutes."]}}